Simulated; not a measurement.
{"formula": "GaP3O9", "space_group": "P2_1/c", "property": "band gap", "method": {"name": "HSE06, without phonons or spin–orbit coupling, but for the values that name the coupling", "program": "dft"}, "notes": ["Coordinates of k are in the reciprocal axes of the conventional cell."], "structure": {"cell": {"a": 6.204, "b": 15.243, "c": 8.303, "beta": 105.77}, "sites": [["Ga", "4e", 0.1179, 0.1377, 0.3779], ["P", "4e", 0.149, 0.0444, 0.7208], ["P", "4e", 0.2043, 0.1615, 0.0171], ["P", "4e", 0.413, 0.613, 0.207], ["O", "4e", 0.055, 0.0111, 0.34], ["O", "4e", 0.0635, 0.1535, 0.1356], ["O", "4e", 0.1609, 0.0748, 0.9057], ["O", "4e", 0.1745, 0.1221, 0.6188], ["O", "4e", 0.1801, 0.2385, 0.9052], ["O", "4e", 0.1967, 0.6599, 0.1425], ["O", "4e", 0.3702, 0.5142, 0.2545], ["O", "4e", 0.432, 0.1123, 0.4016], ["O", "4e", 0.4641, 0.1531, 0.1141]], "relaxed_in": "r²SCAN", "starting_structure": "a calculated one from the Materials Cloud three-dimensional crystals database, as copied in the data set Massive Atomic Diversity"}, "values": {"band_gap_eV": 7.41, "gap_type": "direct", "valence_top_at": "Γ", "conduction_bottom_at": "Γ", "least_direct_gap_eV": 7.41, "band_gap_with_spin_orbit_eV": 7.41}, "ground_state": {"method": "r²SCAN", "program": "dft", "energy_above_hull_meV_per_atom": 0, "band_gap_eV": 6.23, "magnetic_order": "none"}, "notes_on_the_results": {"notes": ["The valence bands are as high at a point near k = (0.17, 0, 0.13), to within 0.01 eV.", "Spin–orbit coupling doesn't change the gap in r²SCAN on this structure, and so is taken not to change HSE06's."], "on_the_method": {"known_error": "In our tests on 19 crystals other than halides to which it gave over 6 eV, HSE06 missed the measured gap, mostly an edge of absorption, by 0.65 eV on average, and was usually too narrow."}}, "run_times": {"this_property": ["HSE06 single point with band energies (52 atoms, 10 k-points, bands at 7 k-points): 62 s on 32 vCPUs (AMD EPYC).", "r²SCAN+SOC single point with band energies (52 atoms, 12 k-points, with a search for the band edges over many further k-points): 48 s on 16 vCPUs (AMD EPYC).", "Together these used 46 vCPU-minutes.", "Of these, the runs added for a study of the band edges with spin–orbit coupling (methods run: r²SCAN+SOC) used 13 vCPU-minutes.", "A calculation may also rest on runs that weren't added for it."]}}